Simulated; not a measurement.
{"formula": "Sc2CoZn", "space_group": "P4/mmm", "property": "magnetocrystalline anisotropy and orbital moments", "method": {"name": "r²SCAN with spin–orbit coupling, in the projected form, by second variation, summed by tetrahedra", "program": "dft", "known_error": "On 20 ferromagnetic metals in our tests, given their measured structures and orders, it had the measured easy direction for 16 and the anisotropy constant within a factor of two for 10, but another order can reverse its sign. r²SCAN has no unique form for spins that can tilt. On 60 random magnets with small cells, in the DFT code but with smearing, older PAW data and coarser k-meshes, the spin–orbit part in its multicollinear form, which we trust less, differed from the projected form's by a median of 21%, and had the other sign for 6. In the projected form, second variation came within 10% of self-consistent runs for 56 of the 58 of those that had both."}, "notes": ["The anisotropy is for 0 K, and includes the dipolar energy. We haven't tested the orbital moments against measurements.", "The remaining notes are on the crystal's structure and ground state.", "r²SCAN can give a metal moments that are too large, or that the real one lacks, and can choose the wrong order."], "structure": {"cell": {"a": 3.206, "c": 6.665}, "sites": [["Sc", "2g", 0, 0, 0.2292], ["Co", "1c", 0.5, 0.5, 0], ["Zn", "1d", 0.5, 0.5, 0.5]], "relaxed_in": "r²SCAN", "starting_structure": "a calculated one, made by putting other elements into a structure from the Materials Project or the Crystallography Open Database and relaxing it with the learned potential PET-OMat"}, "values": {"anisotropy_constant_MJ_per_m3": -0.097, "anisotropy_energy_meV_per_magnetic_atom": -0.042, "easy_plane_at_right_angles_to": "c", "direction_is_clear_of_the_k_point_error": true, "orbital_moments_μB": {"spins along c": {"Sc": -0.006, "Co": 0.046}, "spins along a": {"Sc": -0.005, "Co": 0.049}}}, "ground_state": {"method": "r²SCAN", "program": "dft", "energy_above_hull_meV_per_atom": 0, "magnetic_order": "antiferromagnetic"}, "notes_on_the_results": {"notes": ["In the calculated order, spins are parallel out to 6.41 Å, and opposed in all of the Co–Co pairs at 6.67 Å and in none at 7.17 Å. The real crystal's pattern can be another.", "Spin–orbit coupling is added to the collinear state by second variation. In r²SCAN the spin moments within atomic spheres are Sc ±0.16, Co ±1.40 μB.", "The spins lie in the plane at right angles to c. Along c they cost 0.042 meV per magnetic atom more, so K = −0.097 MJ/m³, to within about 0.004 from the k-points and how they are summed.", "In meV per magnetic atom, the energy along a less that along c is made of −0.0343 from spin–orbit coupling in second variation with smearing, +0.0011 from removing the smearing and −0.0085 from the dipolar fields between the atoms (without a sample's shape). Half the change in each element's spin–orbit energy is Sc −0.0013, Co −0.0283, Zn −0.0045. That splits what two elements cause together equally between them, and would add up to the first part if second order were exact.", "Orbital moments are means over a site's atoms, projected on orthogonalised (Löwdin) atomic orbitals, in second variation, and positive where parallel to the atom's spin.", "The dipolar part is summed over the spin density of the run without spin–orbit coupling. It leaves out each atom's field on itself, taking an atom to be all the points that lie nearest to it. With touching spheres as the atoms, it would be −0.0082 meV per magnetic atom, in place of −0.0085.", "In its projected form, r²SCAN sees the spin density only along the direction that is being tested, so a tilt of the spins away from that direction has no exchange field.", "The finest k-mesh has 2,304 points. The directions' energies are summed on it by tetrahedra, which have no smearing but converge more slowly with the k-mesh. The density, the spin and orbital moments and the elements' shares have a Gaussian smearing of 0.1 eV. The PAW data and the cutoff, of 561 eV, are the defaults of the DFT code."]}, "run_times": {"this_property": ["r²SCAN single point (8 atoms, 288 k-points, spin-polarised): 17 s on 4 vCPUs (Intel Xeon).", "NumPy and SciPy, dipolar sum over the spin density: 4 s on 4 vCPUs (Intel Xeon).", "r²SCAN single point with force-theorem magnetic anisotropy, continued from the converged state (8 atoms, 288 k-points, 2,304-point k-mesh for the non-self-consistent bands, spin-polarised): 2.8 min on 4 vCPUs (Intel Xeon).", "Together these used 12 vCPU-minutes."]}}